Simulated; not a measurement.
{"formula": "Cs2RbCrO4", "space_group": "C2", "property": "Bader charges", "method": {"name": "r²SCAN+U (U = 1 eV on Cr), with Bader's analysis of the density", "program": "our DFT code", "known_error": "In our tests on over 100 crystals, our DFT code's and VASP's mean charges of an element differed by 0.01 e in the median, and by about 0.3 e at most, in perchlorates, where our DFT code's match a calculation with all the electrons."}, "notes": ["A Bader charge is not an oxidation state: in a salt it's usually smaller, and in an alloy it also counts how the atoms share the space.", "Our own script averages the atoms' charges, and gives any maximum of the density on a bond between two like atoms of a non-metal or metalloid to those atoms.", "The remaining notes are on the crystal's structure and ground state.", "r²SCAN+U can choose the wrong magnetic order, or give one to a crystal that really has none.", "With a U, an order of the d orbitals can distort a crystal far more than it really does."], "caution": "The crystal's structure or ground state is in some doubt; see the notes after the results.", "values": {"mean_charges_e": {"Cs": 0.85, "Rb": 0.86, "Cr": 2.06, "O": -1.15}, "mean_basin_volumes_Å3": {"Cs": 36.6, "Rb": 27.9, "Cr": 7.9, "O": 18.6}}, "structure": {"cell": {"a": 10.681, "b": 6.707, "c": 6.357, "beta": 126.27}, "sites": [["Cs", "4c", 0.2413, 0, 0.2448], ["Rb", "2a", 0, 0.4898, 0], ["Cr", "2b", 0, 0.0533, 0.5], ["O", "4c", 0.0022, 0.2002, 0.7213], ["O", "4c", 0.167, 0.9178, 0.6564]], "relaxed_in": "r²SCAN+U (U = 1 eV on Cr)", "starting_structure": "a calculated one from the Open Quantum Materials Database"}, "ground_state": {"method": "r²SCAN+U", "program": "our DFT code", "energy_above_hull_meV_per_atom": 38, "magnetic_order": "ferromagnetic", "kind_of_order_is_decided_in_this_method": false}, "notes_on_the_results": {"notes": ["The remaining notes are on the crystal's structure and ground state.", "The crystal's relaxation began in space group Imm2 with 8 atoms in the primitive cell, and didn't keep that symmetry.", "The magnetic order is undecided, since the lowest states are too close to rank with confidence.", "The gap depends on the order: in r²SCAN+U and on the same k-points, another state, with opposed spins and no net moment, has a gap that is 0.13 eV wider.", "In our tests on oxides of tetravalent or pentavalent Cr, so narrow a gap in r²SCAN with a U was typically a quarter of HSE06's. So it may be several times too narrow, though the only one that we could set against measurement was too wide."]}, "run_times": {"this_property": ["Our DFT code, r²SCAN+U single point with Bader charges (8 atoms, 6×6×6 k-mesh, spin-polarised): 53 s on 16 vCPUs (Intel Xeon)."]}}